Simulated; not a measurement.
{"material": "GaN with Zn on 25% of the cation sites and Ti on 25% of the cation sites, stress-free", "wanted": "its permittivity, stiffness and piezoelectric constants", "series": ["GaN with 12 X on cation sites and 12 Ti on cation sites, in a cell of 48 formula units, stress-free: the element X changes", "GaN with n Zn on cation sites and n Ti on cation sites, in a cell of 48 formula units, stress-free: the number n changes", "GaN with 12 Zn on cation sites and 12 X on cation sites, in a cell of 48 formula units, stress-free: the element X changes"], "method": "Plane-wave PAW DFT in our DFT code, at 0 K, in a neutral periodic cell of 48 formula units, Ga24Zn12Ti12N48, with a smooth cutoff centred at 570 eV (510 in HSE06). Structures were searched with the learned potential PET-MAD, and relaxed on the forces of r²SCAN+rVV10. The cations are in one fixed quasi-random arrangement. The cell's a and c are relaxed, and it keeps its hexagonal shape. Values in r²SCAN, PBEsol, LDA and HSE06 are each relaxed again in that functional, on its own lattice. Gaps are between the last filled and the first empty level on four k-points that include Γ, after a search for lower electronic states. Optical permittivities and Born charges are by perturbation theory, on k-points that our DFT code refines. The ions' harmonic response, the stiffness and the Berry phases are by finite differences on a shifted 2×2×2 k-mesh, and in HSE06 on those four points.", "definitions": "Permittivities are relative and at fixed strain, stiffnesses are at fixed field, and piezoelectric constants are the proper ones. All are those of one domain, with no part from moving walls, hopping defects or a change of phase. Axis 3 is c, from a cation to the anion that it bonds along c, and the tensors are averaged about it. d33f = e33/C33 and e31f = e31 − e33·C13/C33 are a clamped film's, kt² = e33²/(e33² + ε₀·ε33·C33), and the sound speed is the longitudinal one at open circuit. The effective polar frequency is that at which one vibration with all the Born charges' strength would give the ions' part of the permittivity. The shifts are means along axis 3, for a field or a strain along it, and linearity is tested only there. Coordinations are Hoppe's effective ones.", "known_errors": ["Mean errors of r²SCAN+rVV10 against measurements at room temperature, with marks that were set beforehand: undoped wurtzites' stiffness, 5% on 15 values (mark 10%); undoped wurtzites' piezoelectric constants, 17% on 6 values (mark 20%); undoped wurtzites' static permittivity, 8% on 5 values (mark 15%); d33 in wurtzite alloys other than AlScN, 57% on 4 values (mark 30%), which misses; their gain in d33, 37% on 6 changes with doping (mark 50%); wurtzites' optical permittivity, 12% on 11 values (mark 10%) and 37% on 5 changes with doping (mark 50%), which misses.", "For GaN alone, the sizes were off by these amounts: static permittivity +0 to +1% (2 values); stiffness −2 to +5% (5 values); optical permittivity +1% (1 value).", "Most alloys' measured values are films' or resonators', and laboratories differ by up to about half, so that error may not all be the method's. Strained films, GaN's piezoelectric constants and hosts other than AlN, GaN and ZnO weren't checked against measurements.", "Against denser k-meshes, in three alloys, the semilocal permittivities, stiffnesses and e33 moved by 0.2% at most, and the shears' e by under 2%.", "In 8 polar cells VASP, along our DFT code's patterns of shifts, differed on average by 12.6% in the ions' part of ε33, 1.2% in e33 and 0.3% in C33.", "In 12 nitride alloys, the standard deviation between two or three quasi-random arrangements was 0 to 8% in e33, 1 to 12% in d33f and 0 to 5% in ε33."], "phases": {"wurtzite": {"static_permittivity_33": {"r²SCAN+rVV10": 13.78, "r²SCAN": 13.91, "PBEsol": 14.84, "LDA": 14.38, "HSE06": 13.45}, "static_permittivity_11": {"r²SCAN+rVV10": 12.02, "r²SCAN": 12.13, "PBEsol": 12.87, "LDA": 12.51, "HSE06": 11.65}, "optical_permittivity_33": {"r²SCAN+rVV10": 6.7, "r²SCAN": 6.67, "PBEsol": 7.41, "LDA": 7.36, "HSE06": 6.02}, "optical_permittivity_11": {"r²SCAN+rVV10": 6.5, "r²SCAN": 6.46, "PBEsol": 7.15, "LDA": 7.1, "HSE06": 5.87}, "e33_C_per_m2": {"r²SCAN+rVV10": 1.05, "r²SCAN": 0.96, "PBEsol": 1.04, "LDA": 1.12, "HSE06": 0.96}, "e31_C_per_m2": {"r²SCAN+rVV10": -0.39, "r²SCAN": -0.35, "PBEsol": -0.4, "LDA": -0.44, "HSE06": -0.33}, "e15_C_per_m2": {"r²SCAN+rVV10": -0.21, "r²SCAN": -0.18, "PBEsol": -0.2, "LDA": -0.23, "HSE06": -0.17}, "d33_pm_per_V": {"r²SCAN+rVV10": 5.6, "r²SCAN": 5.1, "PBEsol": 6.0, "LDA": 6.2, "HSE06": 5.0}, "d31_pm_per_V": {"r²SCAN+rVV10": -2.5, "r²SCAN": -2.2, "PBEsol": -2.7, "LDA": -2.8, "HSE06": -2.1}, "d15_pm_per_V": {"r²SCAN+rVV10": -2.8, "r²SCAN": -2.4, "PBEsol": -3.0, "LDA": -3.2, "HSE06": -2.1}, "d33f_pm_per_V": {"r²SCAN+rVV10": 3.59, "r²SCAN": 3.32, "PBEsol": 3.76, "LDA": 3.81, "HSE06": 3.29}, "e31f_C_per_m2": {"r²SCAN+rVV10": -0.82, "r²SCAN": -0.73, "PBEsol": -0.84, "LDA": -0.92, "HSE06": -0.71}, "thickness_coupling_kt2_percent": {"r²SCAN+rVV10": 3.0, "r²SCAN": 2.5, "PBEsol": 2.9, "LDA": 3.3, "HSE06": 2.6}, "C33_GPa": {"r²SCAN+rVV10": 291, "r²SCAN": 289, "PBEsol": 277, "LDA": 295, "HSE06": 290}, "C11_GPa": {"r²SCAN+rVV10": 294, "r²SCAN": 291, "PBEsol": 279, "LDA": 297, "HSE06": 297}, "C12_GPa": {"r²SCAN+rVV10": 138, "r²SCAN": 133, "PBEsol": 132, "LDA": 144, "HSE06": 133}, "C13_GPa": {"r²SCAN+rVV10": 120, "r²SCAN": 116, "PBEsol": 117, "LDA": 127, "HSE06": 116}, "C44_GPa": {"r²SCAN+rVV10": 73, "r²SCAN": 74, "PBEsol": 68, "LDA": 71, "HSE06": 77}, "sound_speed_along_c_km_per_s": {"r²SCAN+rVV10": 7.39, "r²SCAN": 7.38, "PBEsol": 7.2, "LDA": 7.34, "HSE06": 7.39}, "gap_eV": {"r²SCAN+rVV10": 1.42, "r²SCAN": 1.44, "PBEsol": 1.2, "LDA": 1.15, "HSE06": 2.48}, "lattice_constants_A": {"r²SCAN+rVV10": [3.224, 5.184], "r²SCAN": [3.231, 5.197], "PBEsol": [3.223, 5.186], "LDA": [3.192, 5.139], "HSE06": [3.233, 5.19]}, "what_explains_them_in_r²SCAN+rVV10": {"c_over_a": 1.608, "mean_u": 0.3794, "least_and_most_buckling_of_a_column_A": [0.55, 0.68], "volume_per_cation_site_A3": 23.33, "density_g_per_cm3": 5.494, "by_element": {"Ga": {"coordination": 3.9, "bond_A": 1.945, "bader_charge_e": 1.66, "born_charge_11_33_e": [2.81, 2.91], "shift_against_N_pm_per_MV_per_cm": 0.31, "shift_against_N_pm_per_percent_of_strain": 0.9}, "Zn": {"coordination": 3.9, "bond_A": 2.025, "bader_charge_e": 1.13, "born_charge_11_33_e": [1.96, 2.11], "shift_against_N_pm_per_MV_per_cm": 0.34, "shift_against_N_pm_per_percent_of_strain": 1.12}, "Ti": {"coordination": 3.9, "bond_A": 1.92, "bader_charge_e": 2.03, "born_charge_11_33_e": [3.62, 3.87], "shift_against_N_pm_per_MV_per_cm": 0.27, "shift_against_N_pm_per_percent_of_strain": 1.35}, "N": {"coordination": 3.9, "bond_A": 1.955, "bader_charge_e": -1.62, "born_charge_11_33_e": [-2.8, -2.95]}}, "largest_shear_stress_that_the_held_shape_leaves_GPa": 0.5, "effective_polar_frequency_11_33_per_cm": [532, 492], "ions'_part_of_the_permittivity_33": {"linear": 7.07, "between fields of ±1 MV/cm": 7.08}, "with_the_ions_clamped": {"e33_C_per_m2": -1.09, "C33_GPa": 397}, "ions'_part_of_e33_C_per_m2": {"linear": 2.14, "between strains of ±0.5%": 2.14}}}}, "changes": {"from": "GaN, stress-free", "the wurtzite phase's static permittivity along c": {"r²SCAN+rVV10": 3.24, "r²SCAN": 3.28, "PBEsol": 3.65, "LDA": 3.68, "HSE06": 3.17, "methods_agree_on_the_sign": "yes"}, "the wurtzite phase's e33, in C/m²": {"r²SCAN+rVV10": 0.26, "r²SCAN": 0.23, "PBEsol": 0.29, "LDA": 0.31, "HSE06": 0.19, "methods_agree_on_the_sign": "yes"}, "the wurtzite phase's d33 with its plane clamped, in pm/V": {"r²SCAN+rVV10": 1.63, "r²SCAN": 1.5, "PBEsol": 1.8, "LDA": 1.83, "HSE06": 1.37, "methods_agree_on_the_sign": "yes"}, "the wurtzite phase's thickness coupling kt², in %": {"r²SCAN+rVV10": 1.4, "r²SCAN": 1.1, "PBEsol": 1.4, "LDA": 1.6, "HSE06": 1.0, "methods_agree_on_the_sign": "yes"}, "the wurtzite phase's C33, in GPa": {"r²SCAN+rVV10": -113, "r²SCAN": -110, "PBEsol": -105, "LDA": -114, "HSE06": -111, "methods_agree_on_the_sign": "yes"}}, "r²SCAN+rVV10_structure_of_the_wurtzite_phase": {"cell_A": [[9.671, 0.0, 0.0], [0.0, 11.167, 0.0], [0.0, 0.0, 10.368]], "fractional_positions": {"Ga": "0.9988 0.0016 0.0038; 0.1677 0.2479 0.0030; 0.9996 0.0033 0.5036; 0.1670 0.2460 0.5048; 0.0024 0.1692 0.7513; 0.1663 0.4129 0.7474; 0.9971 0.6662 0.2513; 0.0001 0.4982 0.5046; 0.9993 0.6639 0.7462; 0.3264 0.1631 0.2514; 0.4995 0.4137 0.2521; 0.4963 0.2452 0.5054; 0.4982 0.9249 0.2530; 0.4968 0.9215 0.7487; 0.8351 0.2470 0.9954; 0.6695 0.0007 0.5027; 0.8372 0.2463 0.5039; 0.6645 0.1696 0.7491; 0.8309 0.4154 0.7479; 0.6635 0.4980 0.9945; 0.8371 0.9202 0.2536; 0.6675 0.4953 0.5050; 0.8356 0.7528 0.5012; 0.6690 0.6641 0.7486", "Zn": "0.0081 0.1621 0.2529; 0.1692 0.4106 0.2522; 0.1652 0.9229 0.2510; 0.1689 0.9193 0.7521; 0.3338 0.0002 0.0018; 0.3290 0.0035 0.5065; 0.3349 0.1637 0.7496; 0.4989 0.4138 0.7498; 0.3308 0.5011 0.9991; 0.3326 0.6686 0.7430; 0.6678 0.0003 0.9992; 0.8313 0.7542 0.9973", "Ti": "0.0014 0.4997 0.9960; 0.1647 0.7539 0.9956; 0.1636 0.7541 0.5007; 0.4974 0.2506 0.9955; 0.5016 0.7532 0.9935; 0.3320 0.6663 0.2418; 0.3312 0.4968 0.4993; 0.5026 0.7531 0.4994; 0.6678 0.1647 0.2478; 0.8362 0.4142 0.2483; 0.6698 0.6676 0.2472; 0.8359 0.9188 0.7516", "N": "0.9926 0.9965 0.1868; 0.1711 0.2486 0.1859; 0.9998 0.1671 0.4460; 0.1660 0.4185 0.4478; 0.9910 0.0048 0.6913; 0.1617 0.2517 0.6902; 0.0005 0.1675 0.9399; 0.1582 0.4162 0.9375; 0.9924 0.5016 0.1850; 0.1637 0.7384 0.1860; 0.9970 0.6641 0.4395; 0.1556 0.9108 0.4464; 0.9968 0.4984 0.6911; 0.1566 0.7465 0.6801; 0.0031 0.6617 0.9359; 0.1589 0.9119 0.9474; 0.3389 0.0003 0.1955; 0.5036 0.2497 0.1905; 0.3325 0.1727 0.4370; 0.5029 0.4155 0.4400; 0.3370 0.9952 0.6935; 0.5068 0.2479 0.6860; 0.3360 0.1739 0.9465; 0.5010 0.4150 0.9478; 0.3420 0.5066 0.2008; 0.5043 0.7511 0.1892; 0.3351 0.6685 0.4346; 0.5112 0.9104 0.4402; 0.3264 0.4976 0.6783; 0.5109 0.7524 0.6803; 0.3332 0.6771 0.9435; 0.5045 0.9078 0.9353; 0.6682 0.0013 0.1978; 0.8256 0.2553 0.1868; 0.6687 0.1661 0.4352; 0.8343 0.4151 0.4359; 0.6696 0.0015 0.6902; 0.8328 0.2512 0.6911; 0.6665 0.1728 0.9389; 0.8339 0.4174 0.9405; 0.6700 0.5007 0.1912; 0.8299 0.7489 0.1976; 0.6688 0.6649 0.4355; 0.8336 0.9167 0.4426; 0.6727 0.5031 0.6880; 0.8341 0.7496 0.6892; 0.6618 0.6624 0.9373; 0.8387 0.9205 0.9311"}}, "run_times": ["one phase's search with PET-MAD, and its r²SCAN+rVV10 relaxations in our DFT code, 2 runs (96 atoms): 137 to 179 s each on 8 vCPUs (AMD EPYC).", "r²SCAN+rVV10 relaxations and responses to fields and strains, for 1 phase, in our DFT code (96 atoms): 109 s on one H200.", "the phases relaxed again in r²SCAN, in our DFT code, with steps from PET-MAD (96 atoms): 73 s on 8 vCPUs (AMD EPYC).", "r²SCAN relaxations and responses to fields and strains, for 1 phase, in our DFT code (96 atoms): 70 s on one H200.", "the phases relaxed again in PBEsol, in our DFT code, with steps from PET-MAD (96 atoms): 44 s on 8 vCPUs (AMD EPYC).", "PBEsol relaxations and responses to fields and strains, for 1 phase, in our DFT code (96 atoms): 66 s on one H200.", "the phases relaxed again in LDA, in our DFT code, with steps from PET-MAD (96 atoms): 55 s on 8 vCPUs (AMD EPYC).", "LDA relaxations and responses to fields and strains, for 1 phase, in our DFT code (96 atoms): 56 s on one H200.", "HSE06 relaxations and responses to fields and strains, for 1 phase, in our DFT code (96 atoms): 184 s on one H200."]}